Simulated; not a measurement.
{"formula": "Y4Pt3Si", "space_group": "Pmm2", "property": "plasma frequency and Fermi velocity", "method": {"name": "r²SCAN", "program": "The DFT code and BoltzTraP2 26.3.1", "known_error": "In our tests on 28 metals, its plasma frequencies missed the measured ones by 13% in the median and were mostly too high, most of all in the magnets Fe and FeSn, at 1.7 and 2.6 times the measured."}, "notes": ["BoltzTraP2 interpolated the bands from 210 irreducible k-points. The sums over the Fermi surface are at 300 K, without spin–orbit coupling. The plasma frequency is Drude's, unscreened. All electrons are taken to have one mean free path λ, which isn't calculated. Correlations that make electrons heavier are left out."], "structure": {"cell": {"a": 3.946, "b": 4.221, "c": 10.708}, "sites": [["Y", "1a", 0, 0, 0], ["Y", "1b", 0, 0.5, 0.2801], ["Y", "1c", 0.5, 0, 0.4949], ["Y", "1d", 0.5, 0.5, 0.7801], ["Pt", "1a", 0, 0, 0.728], ["Pt", "1b", 0, 0.5, 0.5537], ["Pt", "1c", 0.5, 0, 0.2149], ["Si", "1d", 0.5, 0.5, 0.0642]], "relaxed_in": "r²SCAN", "starting_structure": "a calculated one from the Alexandria database"}, "values": {"plasma_frequency_eV": 3.45, "rms_fermi_velocity_1e5_m_per_s": 4.05, "resistivity_times_mean_free_path_1e-16_ohm_m2": 19.0, "lowest_plasma_frequency_eV": 1.86, "highest_plasma_frequency_eV": 4.09, "resistivity_times_mean_free_path_along_best_axis_1e-16_ohm_m2": 14.0, "resistivity_times_mean_free_path_along_worst_axis_1e-16_ohm_m2": 57.5}, "ground_state": {"method": "r²SCAN", "program": "dft", "energy_above_hull_meV_per_atom": 19, "magnetic_order": "none"}, "notes_on_the_results": {"notes": ["The plasma frequency is 4.09 eV along b, 3.93 along a and 1.86 along c, with a root mean square of 3.45. On their own k-mesh, these sums have 0.62 states per eV and atom at the Fermi level.", "The resistivity times λ is 14.0 × 10⁻¹⁶ Ω m² along b, 14.5 along a and 57.5 along c, with a harmonic mean of 19.0."]}, "run_times": {"this_property": ["r²SCAN single point with band energies (8 atoms, 270 k-points, bands at 82 k-points): 29 s on 4 vCPUs (AMD EPYC).", "r²SCAN single point with band energies, 2 runs (8 atoms, 270 k-points): 14 s (bands at 210 k-points) and 21 s (bands at 320 k-points) on 16 vCPUs (AMD EPYC).", "BoltzTraP2, band interpolation and Boltzmann transport, 2 runs (8 atoms, 6 bands): 4 s (82 irreducible k-points) and 5 s (210 irreducible k-points) on 4 vCPUs (Intel Xeon).", "Together these used 12 vCPU-minutes."]}}